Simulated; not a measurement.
{"material": "amorphous BTaO₄ on monolayer WS₂", "family": "amorphous insulators on monolayer channels", "design": {"channel": "WS2", "host": "Ta", "guest": "B", "share": 0.5, "nitrogen": 0}, "what": "one periodic stack of amorphous BTaO₄ and monolayer WS₂, with two interfaces", "formula": "Ta20W12B20H8O84S24", "method": "A stack is periodic, with one perfect trigonal prismatic sheet of 12 formula units between the two faces of a film of the insulator. The film was melted and quenched alone by the learned potential PET-MAD, with every mass set to 25 u, and four hydrogens on each face, which extra anions balance (two H₂O in an oxide). Restraints kept it within 21 Å, the anions apart, and each hydrogen on an anion near its face. That potential, with D3's dispersion, laid the sheet on the film and set the stack's height. Then r²SCAN+rVV10 relaxed its atoms for up to about eight steps at Γ, and r²SCAN at one other k-point lined up the sheet and the film's middle by the potentials at their atoms. The insulator's edges are medians over 6 cells of the glass alone, which PET-MAD quenched and r²SCAN relaxed. They are from PBE0 with 1/ε∞ of exact exchange, in one snapshot of PET-MAD's zero-point and 300 K vibrations. The sheet is cut from the 2H crystal, as r²SCAN+rVV10 relaxes that. Its edges are the free sheet's in HSE06, each moved as spin–orbit coupling moves r²SCAN's. The code is our DFT code, but for the crystal, the spin–orbit shifts and the glass's ε∞, which are VASP's.", "check_against_measurements": {"summary": "This method failed its check, against 20 barriers for holes by photoemission on MoS₂ and WS₂ of one or more layers. A change of insulator was 1.31 eV off (root mean square), where 0.5 was allowed and predicting no change gives 1.28. The values were 1.0 eV off, and the worst, one each of TiO₂ and ZnO, 2.5 eV. Three changes of channel on silica were 0.95 eV off, against 0.57. Six conduction edges by internal photoemission were from 0.4 eV too low to 1.4 eV too high. These figures are from before hydrogen was tethered to the anions in the melt. The channel's gap, which the barrier for electrons subtracts, is unchecked, as are the density, the permittivity and the bonds.", "properties": {}}, "caveats": ["The barriers rest on the dipoles of the film's faces, which the potential and the assumed amount of hydrogen set, and the standard errors leave that out. The potential feels no long-range field, and nothing keeps a film unpolarised. So a stack's barriers are for the film's middle, between faces whose own can differ by 2 eV. An insulator that is grown on a sheet may meet it quite differently, and its screening of the sheet's gap isn't included.", "A stack has a gap if r²SCAN gives it over 0.3 eV at its one k-point. The others are averaged in, and the mean is unsound if they are the majority.", "By our own rule, a cell is partly crystallised if its cations' strongest Bragg peak is over half a perfect crystal's. Glassy ones have 0.15 to 0.4 of it, and some lie between.", "The hybrid's gaps of these glasses can miss those of real films by about 2 eV either way. Silica's is 9.9 eV against a measured 8.9 (Afanas'ev and Stesmans, 2000).", "The quick quench leaves defects in some films, such as molecules of water, or silicon with under four anions."], "this_stack": {"electron_barrier_ev": 1.602, "hole_barrier_ev": 2.822, "r2scan_gap_at_one_k_point_ev": 2.503}, "mean_of_all_stacks": {"electron_barrier_ev": 1.041, "hole_barrier_ev": 3.39, "percent_with_a_gap": 100.0}, "partly_crystallised": false, "strongest_bragg_peak_of_the_cations": 0.211, "closest_pair_across_without_hydrogen": {"atoms": "S–O", "angstrom": 2.97}, "hydrogens_on_no_anion": 0, "oxygens_with_two_or_more_hydrogens": 2, "quench_ps": 15.0, "structure_from_learned_potential": {"lattice_angstrom": [[10.97, 0.0, 0.0], [-5.485, 9.5, 0.0], [0.0, 0.0, 27.099]], "sites_fractional": [["W", 0.1542, 0.6544, 0.0612], ["S", 0.8204, 0.3209, 0.0031], ["S", 0.8209, 0.3216, 0.1184], ["W", 0.3206, 0.988, 0.0622], ["S", 0.9876, 0.6553, 0.0038], ["S", 0.9861, 0.6521, 0.1184], ["W", 0.1536, 0.1542, 0.0617], ["S", 0.8216, 0.8212, 0.0035], ["S", 0.8188, 0.821, 0.1188], ["W", 0.3207, 0.4876, 0.0609], ["S", 0.988, 0.1542, 0.0035], ["S", 0.9863, 0.1549, 0.1184], ["W", 0.4875, 0.8217, 0.0611], ["S", 0.1538, 0.4879, 0.0033], ["S", 0.1537, 0.4876, 0.1182], ["W", 0.487, 0.3212, 0.0612], ["S", 0.1524, 0.9855, 0.0059], ["S", 0.1532, 0.988, 0.1198], ["W", 0.6535, 0.6545, 0.0608], ["S", 0.3196, 0.3195, 0.0036], ["S", 0.3203, 0.3216, 0.1189], ["W", 0.8196, 0.9876, 0.0609], ["S", 0.4869, 0.6548, 0.0033], ["S", 0.4872, 0.6548, 0.1186], ["W", 0.6536, 0.1546, 0.061], ["S", 0.3202, 0.8223, 0.004], ["S", 0.3202, 0.8207, 0.1192], ["W", 0.8195, 0.487, 0.0608], ["S", 0.4854, 0.1536, 0.0037], ["S", 0.488, 0.1556, 0.1192], ["W", 0.9858, 0.8202, 0.0622], ["S", 0.6531, 0.4875, 0.0032], ["S", 0.6541, 0.4886, 0.1186], ["W", 0.9868, 0.321, 0.0608], ["S", 0.6535, 0.9882, 0.003], ["S", 0.6539, 0.9887, 0.1187], ["B", 0.2713, 0.2221, 0.3986], ["O", 0.6082, 0.215, 0.8014], ["O", 0.4148, 0.9713, 0.5701], ["Ta", 0.2941, 0.131, 0.8475], ["O", 0.6134, 0.7286, 0.7753], ["Ta", 0.157, 0.473, 0.7178], ["O", 0.1815, 0.7224, 0.4042], ["O", 0.7553, 0.3125, 0.6538], ["O", 0.7162, 0.552, 0.6291], ["O", 0.8763, 0.0079, 0.3951], ["Ta", 0.9775, 0.0337, 0.6055], ["O", 0.5632, 0.7499, 0.5477], ["O", 0.5875, 0.6877, 0.6612], ["B", 0.0719, 0.7318, 0.3813], ["Ta", 0.3427, 0.4275, 0.4579], ["Ta", 0.2585, 0.8007, 0.5516], ["O", 0.1371, 0.1445, 0.8213], ["O", 0.9933, 0.926, 0.4486], ["O", 0.4004, 0.6575, 0.8201], ["O", 0.8995, 0.8844, 0.2335], ["O", 0.8162, 0.2088, 0.2408], ["O", 0.1011, 0.8297, 0.346], ["O", 0.8979, 0.2367, 0.7211], ["O", 0.074, 0.9793, 0.6545], ["O", 0.6908, 0.5918, 0.5364], ["O", 0.0541, 0.3732, 0.2277], ["O", 0.3434, 0.9998, 0.8296], ["O", 0.5784, 0.0449, 0.2592], ["Ta", 0.827, 0.472, 0.4325], ["O", 0.4249, 0.1261, 0.2823], ["O", 0.8438, 0.1666, 0.4444], ["O", 0.236, 0.3736, 0.5244], ["Ta", 0.696, 0.7884, 0.7132], ["O", 0.212, 0.0614, 0.9093], ["B", 0.0982, 0.6081, 0.8096], ["O", 0.5288, 0.886, 0.4203], ["Ta", 0.7388, 0.1321, 0.673], ["O", 0.1799, 0.4482, 0.4457], ["Ta", 0.6302, 0.3811, 0.6575], ["O", 0.45, 0.5016, 0.5944], ["O", 0.9825, 0.1301, 0.2371], ["B", 0.7227, 0.2213, 0.8239], ["O", 0.295, 0.1516, 0.536], ["O", 0.1337, 0.9925, 0.266], ["O", 0.8172, 0.849, 0.6048], ["O", 0.2728, 0.9508, 0.7198], ["O", 0.299, 0.998, 0.4551], ["O", 0.1317, 0.288, 0.7264], ["B", 0.7489, 0.2417, 0.3517], ["Ta", 0.072, 0.8737, 0.7078], ["O", 0.9821, 0.8125, 0.8937], ["B", 0.1145, 0.6596, 0.6543], ["O", 0.7836, 0.1387, 0.3578], ["O", 0.386, 0.1961, 0.7717], ["O", 0.2775, 0.8411, 0.2726], ["Ta", 0.5713, 0.8135, 0.4799], ["O", 0.17, 0.2243, 0.6117], ["O", 0.2403, 0.1286, 0.3618], ["O", 0.6918, 0.2891, 0.4646], ["O", 0.7153, 0.9618, 0.7046], ["B", 0.5522, 0.0645, 0.5826], ["O", 0.7498, 0.8466, 0.4592], ["B", 0.8338, 0.1057, 0.3999], ["O", 0.0793, 0.5121, 0.7736], ["O", 0.9332, 0.2838, 0.5366], ["Ta", 0.4327, 0.0353, 0.7616], ["B", 0.7106, 0.0718, 0.2479], ["O", 0.9392, 0.6431, 0.3968], ["O", 0.9541, 0.0755, 0.7618], ["O", 0.3374, 0.5859, 0.7226], ["O", 0.4809, 0.4075, 0.5008], ["O", 0.7359, 0.4919, 0.8192], ["O", 0.0691, 0.9429, 0.7731], ["O", 0.3819, 0.9711, 0.3617], ["Ta", 0.256, 0.0018, 0.3189], ["Ta", 0.3525, 0.8812, 0.4232], ["O", 0.0497, 0.696, 0.6909], ["O", 0.3634, 0.7983, 0.4924], ["O", 0.4673, 0.6181, 0.4548], ["O", 0.6324, 0.1873, 0.5575], ["O", 0.4732, 0.4943, 0.7981], ["O", 0.6505, 0.9972, 0.5093], ["O", 0.5774, 0.1054, 0.7141], ["Ta", 0.6364, 0.6675, 0.5912], ["O", 0.8175, 0.3664, 0.3764], ["O", 0.179, 0.5938, 0.5474], ["O", 0.2169, 0.1919, 0.4462], ["O", 0.4608, 0.2755, 0.623], ["O", 0.6471, 0.2282, 0.3198], ["B", 0.8491, 0.4774, 0.829], ["B", 0.0253, 0.8889, 0.2411], ["O", 0.864, 0.7859, 0.7127], ["Ta", 0.7533, 0.1917, 0.5036], ["B", 0.9525, 0.2379, 0.2353], ["O", 0.6965, 0.5267, 0.4543], ["O", 0.4554, 0.3, 0.8605], ["O", 0.8842, 0.124, 0.6293], ["B", 0.874, 0.9928, 0.2384], ["O", 0.6061, 0.4134, 0.7242], ["O", 0.1332, 0.8485, 0.5259], ["O", 0.0204, 0.0354, 0.5387], ["B", 0.6235, 0.5081, 0.4976], ["Ta", 0.335, 0.3084, 0.5775], ["O", 0.3622, 0.3644, 0.3935], ["O", 0.9671, 0.4906, 0.4759], ["O", 0.6068, 0.0319, 0.6218], ["B", 0.4912, 0.6264, 0.7967], ["Ta", 0.5478, 0.3727, 0.7936], ["O", 0.1854, 0.7541, 0.6183], ["B", 0.0537, 0.0552, 0.7857], ["B", 0.8749, 0.927, 0.4345], ["B", 0.3584, 0.7503, 0.8054], ["O", 0.4392, 0.868, 0.7781], ["Ta", 0.1546, 0.0201, 0.4922], ["B", 0.9912, 0.1974, 0.7367], ["O", 0.8381, 0.3491, 0.8366], ["O", 0.9811, 0.5966, 0.8329], ["O", 0.7211, 0.0996, 0.8342], ["B", 0.5516, 0.1349, 0.2876], ["Ta", 0.096, 0.4372, 0.5083], ["O", 0.1072, 0.5317, 0.6583], ["O", 0.737, 0.9629, 0.2422], ["O", 0.0413, 0.7799, 0.2236], ["O", 0.2251, 0.7196, 0.82], ["H", 0.1451, 0.3828, 0.2222], ["H", 0.2024, 0.8005, 0.248], ["H", 0.9635, 0.7107, 0.2045], ["H", 0.368, 0.8828, 0.2562], ["H", 0.9913, 0.7478, 0.8715], ["H", 0.8104, 0.1143, 0.8456], ["H", 0.904, 0.7551, 0.915], ["H", 0.1253, 0.9687, 0.9102]]}, "structure_after_r2scan": {"lattice_angstrom": [[10.97, 0.0, 0.0], [-5.485, 9.5, 0.0], [0.0, 0.0, 27.099]], "sites_fractional": [["W", 0.1003, 0.6204, 0.064], ["S", 0.7664, 0.2866, 0.0059], ["S", 0.7667, 0.2872, 0.1219], ["W", 0.2667, 0.9538, 0.0645], ["S", 0.9331, 0.6205, 0.0062], ["S", 0.9321, 0.6186, 0.1217], ["W", 0.0998, 0.1205, 0.0644], ["S", 0.7668, 0.7869, 0.0061], ["S", 0.7652, 0.7864, 0.122], ["W", 0.2667, 0.4535, 0.064], ["S", 0.9336, 0.1203, 0.0062], ["S", 0.9325, 0.1206, 0.1219], ["W", 0.4333, 0.787, 0.0641], ["S", 0.1002, 0.4539, 0.006], ["S", 0.1003, 0.454, 0.1217], ["W", 0.433, 0.2866, 0.0642], ["S", 0.0987, 0.9526, 0.0073], ["S", 0.0997, 0.9539, 0.1224], ["W", 0.5996, 0.62, 0.0639], ["S", 0.2664, 0.2863, 0.0062], ["S", 0.2667, 0.2873, 0.1222], ["W", 0.7664, 0.9536, 0.064], ["S", 0.4331, 0.6203, 0.0061], ["S", 0.4332, 0.6201, 0.1219], ["W", 0.6, 0.1204, 0.0641], ["S", 0.2667, 0.7877, 0.0062], ["S", 0.2667, 0.7868, 0.1221], ["W", 0.7659, 0.4529, 0.0638], ["S", 0.4331, 0.12, 0.0063], ["S", 0.4336, 0.1204, 0.1223], ["W", 0.9325, 0.7866, 0.0646], ["S", 0.5991, 0.4529, 0.006], ["S", 0.5999, 0.4535, 0.1219], ["W", 0.9333, 0.2874, 0.0639], ["S", 0.5999, 0.9537, 0.0062], ["S", 0.5999, 0.9537, 0.122], ["B", 0.2868, 0.2354, 0.3977], ["O", 0.6212, 0.2272, 0.7975], ["O", 0.4383, 0.9927, 0.5678], ["Ta", 0.3104, 0.137, 0.8481], ["O", 0.6302, 0.742, 0.7735], ["Ta", 0.1724, 0.4775, 0.715], ["O", 0.2043, 0.732, 0.4076], ["O", 0.7785, 0.3349, 0.6534], ["O", 0.73, 0.5679, 0.6294], ["O", 0.892, 0.016, 0.393], ["Ta", 0.9972, 0.0523, 0.6033], ["O", 0.5809, 0.7693, 0.5482], ["O", 0.6045, 0.7099, 0.6592], ["B", 0.0908, 0.7376, 0.386], ["Ta", 0.356, 0.4432, 0.4567], ["Ta", 0.2804, 0.8183, 0.5516], ["O", 0.1507, 0.151, 0.8243], ["O", 0.0121, 0.9382, 0.4472], ["O", 0.4168, 0.6763, 0.8174], ["O", 0.9035, 0.8762, 0.2345], ["O", 0.8277, 0.2057, 0.245], ["O", 0.1149, 0.8358, 0.3512], ["O", 0.9149, 0.2516, 0.721], ["O", 0.0931, 0.9943, 0.6504], ["O", 0.7048, 0.6062, 0.5346], ["O", 0.0698, 0.3678, 0.242], ["O", 0.3636, 0.0107, 0.8269], ["O", 0.5869, 0.0439, 0.2599], ["Ta", 0.8268, 0.4661, 0.4303], ["O", 0.4309, 0.1245, 0.2815], ["O", 0.8704, 0.1823, 0.4413], ["O", 0.2534, 0.3903, 0.524], ["Ta", 0.7119, 0.8079, 0.7118], ["O", 0.2286, 0.0552, 0.9086], ["B", 0.1128, 0.6171, 0.8049], ["O", 0.5509, 0.9034, 0.4205], ["Ta", 0.7575, 0.1519, 0.6713], ["O", 0.1914, 0.4613, 0.446], ["Ta", 0.6478, 0.3971, 0.6581], ["O", 0.4692, 0.5182, 0.5926], ["O", 0.9904, 0.122, 0.2432], ["B", 0.7382, 0.2295, 0.8163], ["O", 0.3137, 0.1661, 0.535], ["O", 0.1371, 0.9834, 0.2675], ["O", 0.8369, 0.8661, 0.6015], ["O", 0.2907, 0.9737, 0.716], ["O", 0.3156, 0.0108, 0.4543], ["O", 0.1453, 0.2911, 0.724], ["B", 0.7619, 0.2492, 0.3491], ["Ta", 0.09, 0.8925, 0.7051], ["O", 0.9864, 0.8204, 0.8873], ["B", 0.1385, 0.6779, 0.6542], ["O", 0.7995, 0.148, 0.3556], ["O", 0.3969, 0.2087, 0.772], ["O", 0.2838, 0.8379, 0.2762], ["Ta", 0.5921, 0.8306, 0.4799], ["O", 0.1904, 0.2415, 0.6094], ["O", 0.2567, 0.1397, 0.3616], ["O", 0.6891, 0.2765, 0.4545], ["O", 0.7287, 0.9805, 0.7042], ["B", 0.5769, 0.0884, 0.5782], ["O", 0.7679, 0.8578, 0.4582], ["B", 0.853, 0.1167, 0.3971], ["O", 0.0965, 0.5187, 0.7705], ["O", 0.9549, 0.2814, 0.5376], ["Ta", 0.4487, 0.0519, 0.7586], ["B", 0.7196, 0.069, 0.2499], ["O", 0.9608, 0.6446, 0.4029], ["O", 0.9676, 0.0915, 0.7654], ["O", 0.3526, 0.5894, 0.721], ["O", 0.4913, 0.4193, 0.501], ["O", 0.7489, 0.4985, 0.8196], ["O", 0.0879, 0.9609, 0.7706], ["O", 0.3961, 0.978, 0.3612], ["Ta", 0.2646, 0.0049, 0.3197], ["Ta", 0.3736, 0.8963, 0.4233], ["O", 0.0706, 0.7148, 0.6896], ["O", 0.3877, 0.8154, 0.4935], ["O", 0.4845, 0.6334, 0.4548], ["O", 0.6556, 0.2102, 0.5521], ["O", 0.4906, 0.511, 0.8003], ["O", 0.6806, 0.0189, 0.5072], ["O", 0.5924, 0.1258, 0.7098], ["Ta", 0.6555, 0.6853, 0.5902], ["O", 0.8339, 0.3787, 0.3709], ["O", 0.1807, 0.6084, 0.544], ["O", 0.2344, 0.2069, 0.4458], ["O", 0.4813, 0.2921, 0.6218], ["O", 0.6518, 0.2282, 0.32], ["B", 0.8636, 0.4836, 0.8253], ["B", 0.0269, 0.8772, 0.2437], ["O", 0.8822, 0.8104, 0.7097], ["Ta", 0.7792, 0.2131, 0.4991], ["B", 0.9642, 0.2324, 0.2434], ["O", 0.7033, 0.5275, 0.4535], ["O", 0.471, 0.3074, 0.8606], ["O", 0.9063, 0.1402, 0.6309], ["B", 0.8801, 0.986, 0.2409], ["O", 0.6177, 0.4268, 0.7244], ["O", 0.1543, 0.8664, 0.5273], ["O", 0.0394, 0.0528, 0.5361], ["B", 0.6342, 0.518, 0.497], ["Ta", 0.3572, 0.324, 0.5762], ["O", 0.3739, 0.3788, 0.3921], ["O", 0.9459, 0.4571, 0.4788], ["O", 0.6358, 0.0587, 0.6173], ["B", 0.5084, 0.6427, 0.7959], ["Ta", 0.5597, 0.3849, 0.7942], ["O", 0.2177, 0.7735, 0.6193], ["B", 0.0696, 0.0687, 0.7869], ["B", 0.8925, 0.9377, 0.433], ["B", 0.3723, 0.765, 0.8], ["O", 0.4509, 0.8805, 0.7714], ["Ta", 0.1725, 0.0349, 0.491], ["B", 0.0052, 0.208, 0.7367], ["O", 0.8548, 0.355, 0.8296], ["O", 0.995, 0.6035, 0.8281], ["O", 0.734, 0.1046, 0.8213], ["B", 0.5582, 0.1335, 0.2875], ["Ta", 0.1081, 0.443, 0.5094], ["O", 0.1243, 0.5469, 0.6577], ["O", 0.7434, 0.9585, 0.2436], ["O", 0.0405, 0.7642, 0.2295], ["O", 0.2378, 0.7329, 0.8136], ["H", 0.1607, 0.3748, 0.2424], ["H", 0.2065, 0.7909, 0.2526], ["H", 0.9601, 0.6902, 0.2127], ["H", 0.373, 0.8759, 0.259], ["H", 0.9953, 0.7525, 0.8667], ["H", 0.8232, 0.1116, 0.8283], ["H", 0.9057, 0.7655, 0.9079], ["H", 0.1384, 0.9654, 0.909]]}, "definitions": "The barrier for holes is the channel's valence edge less the insulator's, and that for electrons is the insulator's conduction edge less the channel's. By our own rule, the glass's valence edge passes over one filled level for every 20 anions, which in oxides usually puts it 0.2 to 0.7 eV under the highest, and with nitrogen can put it further. Its conduction edge passes over up to as many empty levels that are spread over fewer than ten atoms.", "run_times": ["r²SCAN and HSE06 on the channel in our DFT code, 2 runs (3 to 12 atoms): 22 to 28 s each on 16 vCPUs (AMD EPYC, Intel Xeon).", "melt, quench and vibrations of the glass with PET-MAD, 6 runs (108 atoms): 2,777 to 2,928 s each on 4 vCPUs (AMD EPYC).", "r²SCAN relaxation of the glass in our DFT code, 6 runs (108 atoms): 196 to 463 s each on 16 vCPUs (AMD EPYC).", "levels of the glass in our DFT code, once with HSE06 and twice with dielectric-dependent PBE0, 6 runs (108 atoms): 207 to 938 s each on 16 vCPUs (AMD EPYC).", "melt and quench of the film with PET-MAD, 16 runs (132 atoms): 1,993 to 2,353 s each on 4 vCPUs (AMD EPYC).", "relaxation of the sheet on the film with PET-MAD and D3, 16 runs (168 atoms): 502 to 789 s each on 4 vCPUs (AMD EPYC).", "r²SCAN+rVV10 relaxation of the stack in our DFT code, 16 runs (168 atoms): 70 to 147 s each on 16 vCPUs (AMD EPYC, Intel Xeon)."]}